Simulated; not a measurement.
{"material": "amorphous SiO₂/largely crystalline HfO₂ with an oxide layer of Th, at 3.6×10¹⁴ cations/cm²", "family": "thinner and thicker dipole layers between amorphous silica and largely crystalline hafnia", "design": {"dopant": "Th", "codopant": null, "share": 50, "cations": 4}, "added_cations_1e14_per_cm2": {"Th": 3.63}, "method": "Learned potentials made this structure. NEP89 quenched the two films, and PET-MAD relaxed them, and then, with every mass set to 25 u, melted the middle of the stack at 5000 K, held it at 3200 K for 4.5 ps, cooled it to 1400 K in 9 ps and then to 100 K, and relaxed it. r²SCAN at 500 eV (PAW, Γ point, dipole correction) then relaxed it for up to 12 steps, towards 0.12 eV/Å. Atoms tagged 0 stayed where the potentials put them, and those tagged 2 moved as one body. The undoped stacks' and crystalline oxides' values were calculated beforehand in the DFT code, with the same PAW files. A threshold shift is the vacuum step of a blank, which is the same stack with a layer of HfO₂, less this stack's. The blank's layer has as many cations as this one. What HSE06 adds to the blank is taken from a blank with eight. No cell was tested for whether bonds still join the silica to the hafnia.", "check_against_measurements": "At this dose the method failed its check. With La, Al and Y, mean shifts from the blank were 0.165 V off, where predicting no shift gives 0.166, though the three came out in the measured order. From the stack with no layer, which wasn't the check's zero, they were 0.05 V off. The measured values were interpolated or scaled from other doses, and the other elements and quantities are unchecked at this one. No measured shift was compared for Th.", "limits": "There is no silicon channel, gate metal or fixed charge, and the layer was put at the interface by hand. The potentials have no explicit long-range electrostatics. PET-MAD's energies favour large dipoles more than r²SCAN's do, so it probably exaggerates differences between layers. The slab's free faces can set its gap. The melt's height is fixed by an assumed volume for each oxide, which the added thickness mostly repeats.", "note": "This is one small glass. Its step scatters from glass to glass by 0.6 to 1.2 V, depending on the layer, so only the mean of many is a prediction. A state's shares are as the DFT code divides it among the atoms, and another division would give other shares.", "zero_of_the_shifts": "The blank only adds HfO₂ to HfO₂, which should shift nothing, yet its vacuum step lies 0.21 ± 0.05 V from that of the stack with no layer, for an unknown cause. So the zero of these shifts is unsure by about that much, and those from the blank were mostly more negative than the measured ones.", "threshold_shift_of_all_cells_V": {"mean": -0.391, "standard_error": 0.071, "cells": 128, "mean_from_the_stack_with_no_layer": -0.178}, "r2SCAN": {"vacuum_step_hafnia_less_silica_eV": -1.886, "slab_gap_eV": 4.374, "highest_filled_state_shares": {"O": 0.96, "Si": 0.0, "Hf": 0.04, "Th": 0.0}, "lowest_empty_state_shares": {"O": 0.41, "Si": 0.0, "Hf": 0.58, "Th": 0.01}, "threshold_shift_V": 0.271, "largest_force_left_eV_per_angstrom": 0.119, "dopants": {"Th": {"effective_coordination_number": 5.66, "oxygen_bond_angstrom": 2.334, "share_of_its_oxygens_on_Si": 0.23, "share_of_its_oxygens_on_Hf": 0.91}}, "Si_O_Si_bridges": 40, "oxygens_on_one_Si": 16, "O_O_bonds": 0}, "structure_from_the_learned_potentials": {"cell_angstrom": [10.5, 10.5, 28.0], "elements": "O O Si O O O O Si O O O Si O O O Si O Si Si O O O O O O O Si O Si Si O O O Si O O Si O Si O Si O O O O Si O O Si O Si O O O O Si O O Si O O Si Si O O Si Si O Si Si O O O O Hf O O O O O O O O O Hf Hf O Hf Hf O O Hf O Hf O O O Hf O Hf Hf O O O O O O Hf Hf O O O Hf Hf O O Hf O Hf O O Hf O O O Hf O O O O Hf Hf O Hf O O O Hf O O O O Hf Hf O O O Th Th Th O O O O O Th", "tags": "100010011000011001001011001001101010111110011001111100111000010011110011221211122212221211122112112121212221221112121211222212211112221121112121111111111111", "positions_angstrom": [[6.507, 9.376, 9.76], [10.329, 9.98, 5.405], [3.38, 1.358, 6.108], [6.757, 5.049, 8.302], [0.93, 9.357, 9.764], [6.169, 8.656, 5.604], [4.841, 9.188, 7.787], [3.18, 2.291, 12.034], [7.878, 2.808, 12.208], [3.032, 5.545, 5.18], [8.821, 7.913, 5.481], [7.364, 7.682, 6.148], [7.902, 3.769, 6.333], [7.815, 7.263, 10.24], [8.772, 5.881, 12.287], [0.332, 0.782, 6.223], [10.494, 8.426, 7.513], [4.033, 2.119, 9.165], [10.331, 9.633, 8.602], [9.469, 2.91, 8.329], [9.033, 5.01, 9.835], [4.723, 3.605, 8.929], [6.072, 4.942, 10.972], [4.901, 0.796, 9.603], [10.488, 4.592, 6.625], [1.016, 7.548, 5.214], [10.045, 3.793, 9.574], [3.54, 8.05, 5.842], [9.413, 3.357, 6.768], [3.852, 7.144, 10.409], [10.248, 2.948, 10.933], [0.295, 0.471, 7.826], [4.276, 6.582, 11.917], [10.304, 8.426, 5.883], [4.118, 8.757, 10.299], [1.853, 0.997, 5.787], [1.159, 8.073, 10.727], [5.308, 4.453, 13.444], [5.614, 5.692, 12.376], [7.663, 0.692, 14.009], [9.433, 2.347, 12.195], [9.912, 2.078, 5.901], [6.963, 6.157, 5.844], [4.627, 6.257, 9.301], [0.933, 4.498, 9.095], [3.625, 4.202, 5.946], [1.872, 6.428, 7.345], [2.268, 1.14, 12.772], [7.69, 8.48, 9.204], [2.992, 2.298, 10.401], [5.569, 4.923, 9.402], [9.998, 6.306, 14.58], [3.558, 1.579, 7.715], [3.666, 2.724, 5.256], [0.274, 7.344, 16.836], [5.021, 9.712, 9.318], [4.748, 1.993, 12.393], [4.324, 0.111, 5.641], [2.386, 6.914, 5.861], [5.187, 4.408, 6.313], [7.48, 7.823, 7.747], [10.438, 5.945, 16.054], [4.714, 9.126, 6.186], [2.556, 3.998, 7.169], [1.646, 8.582, 12.176], [8.999, 6.304, 10.781], [9.004, 10.388, 13.325], [4.69, 4.618, 16.562], [6.7, 4.818, 6.69], [1.29, 4.928, 7.581], [10.325, 7.2, 10.691], [8.866, 9.584, 9.202], [6.299, 5.706, 22.756], [1.048, 8.46, 20.995], [1.327, 1.398, 14.544], [1.04, 5.732, 20.804], [2.821, 4.398, 19.099], [9.437, 0.708, 12.009], [7.937, 8.246, 15.605], [4.552, 8.462, 20.984], [4.551, 0.487, 20.799], [6.299, 0.456, 22.751], [0.656, 9.761, 17.124], [2.796, 5.708, 22.75], [9.801, 9.58, 21.293], [8.047, 1.743, 22.388], [0.157, 2.202, 16.215], [8.047, 6.992, 22.386], [9.271, 8.743, 17.17], [5.151, 2.21, 18.127], [3.82, 7.05, 17.927], [4.548, 1.745, 22.382], [4.547, 3.211, 20.993], [4.437, 0.481, 18.643], [2.279, 10.095, 14.99], [9.798, 8.145, 22.82], [6.398, 4.783, 18.855], [8.163, 0.906, 18.742], [6.296, 8.147, 22.808], [4.424, 5.342, 18.505], [4.548, 6.997, 22.377], [10.056, 1.805, 18.843], [6.296, 2.897, 22.817], [8.684, 8.875, 12.963], [1.044, 3.208, 20.993], [9.796, 5.703, 22.756], [8.054, 8.457, 20.995], [3.013, 8.998, 13.533], [9.794, 4.327, 21.286], [9.795, 2.895, 22.813], [8.342, 7.421, 18.295], [7.854, 2.5, 17.439], [8.841, 1.865, 15.569], [2.795, 4.328, 21.286], [9.519, 9.788, 19.076], [2.802, 8.147, 22.807], [6.043, 3.078, 16.626], [9.802, 0.455, 22.765], [8.359, 7.122, 13.775], [6.353, 10.319, 19.051], [2.796, 2.896, 22.813], [2.801, 9.58, 21.282], [8.054, 0.481, 20.808], [4.55, 5.732, 20.8], [2.578, 2.775, 15.278], [1.047, 1.744, 22.385], [2.803, 0.456, 22.75], [2.351, 1.684, 18.281], [4.474, 9.851, 16.945], [8.269, 0.114, 16.806], [6.34, 2.576, 13.407], [6.298, 4.328, 21.287], [8.045, 3.204, 20.993], [1.045, 6.994, 22.384], [9.832, 4.49, 19.247], [1.348, 5.11, 16.142], [8.046, 5.731, 20.804], [0.968, 0.345, 18.743], [2.973, 7.42, 14.752], [2.747, 9.708, 19.106], [1.044, 0.485, 20.804], [7.495, 3.312, 15.034], [6.305, 9.58, 21.282], [8.281, 5.529, 18.605], [10.119, 2.557, 13.681], [2.276, 7.012, 10.202], [9.292, 5.115, 16.852], [2.518, 8.439, 16.827], [0.972, 3.514, 17.964], [6.142, 9.837, 15.404], [2.717, 3.729, 12.675], [10.018, 0.137, 14.584], [5.584, 1.661, 15.284], [4.938, 9.424, 13.725], [6.467, 6.71, 13.282], [3.106, 4.725, 14.575]]}, "structure_after_r2SCAN": {"cell_angstrom": [10.5, 10.5, 28.0], "elements": "O O Si O O O O Si O O O Si O O O Si O Si Si O O O O O O O Si O Si Si O O O Si O O Si O Si O Si O O O O Si O O Si O Si O O O O Si O O Si O O Si Si O O Si Si O Si Si O O O O Hf O O O O O O O O O Hf Hf O Hf Hf O O Hf O Hf O O O Hf O Hf Hf O O O O O O Hf Hf O O O Hf Hf O O Hf O Hf O O Hf O O O Hf O O O O Hf Hf O Hf O O O Hf O O O O Hf Hf O O O Th Th Th O O O O O Th", "tags": "100010011000011001001011001001101010111110011001111100111000010011110011221211122212221211122112112121212221221112121211222212211112221121112121111111111111", "positions_angstrom": [[6.493, 9.416, 9.749], [10.329, 9.98, 5.405], [3.38, 1.358, 6.108], [6.757, 5.049, 8.302], [0.935, 9.365, 9.755], [6.169, 8.656, 5.604], [4.841, 9.188, 7.787], [2.987, 2.336, 11.924], [7.722, 2.82, 12.08], [3.032, 5.545, 5.18], [8.821, 7.913, 5.481], [7.364, 7.682, 6.148], [7.902, 3.769, 6.333], [7.739, 7.271, 10.232], [8.754, 5.875, 12.218], [0.332, 0.782, 6.223], [10.494, 8.426, 7.513], [4.006, 2.131, 9.155], [10.331, 9.633, 8.602], [9.469, 2.91, 8.329], [8.972, 5.014, 9.752], [4.723, 3.605, 8.929], [6.03, 4.953, 10.948], [4.853, 0.807, 9.626], [10.488, 4.592, 6.625], [1.016, 7.548, 5.214], [10.022, 3.82, 9.555], [3.54, 8.05, 5.842], [9.413, 3.357, 6.768], [3.816, 7.15, 10.34], [10.186, 3.009, 10.937], [0.295, 0.471, 7.826], [4.198, 6.586, 11.856], [10.304, 8.426, 5.883], [4.09, 8.761, 10.278], [1.853, 0.997, 5.787], [1.108, 8.022, 10.64], [5.146, 4.442, 13.362], [5.512, 5.679, 12.329], [7.479, 0.68, 13.843], [9.281, 2.375, 12.111], [9.912, 2.078, 5.901], [6.963, 6.157, 5.844], [4.624, 6.274, 9.248], [0.918, 4.515, 9.094], [3.625, 4.202, 5.946], [1.872, 6.428, 7.345], [2.039, 1.204, 12.642], [7.665, 8.498, 9.199], [2.862, 2.317, 10.289], [5.552, 4.933, 9.376], [9.919, 6.403, 14.5], [3.558, 1.579, 7.715], [3.666, 2.724, 5.256], [0.087, 7.294, 16.839], [5.0, 9.729, 9.314], [4.548, 2.016, 12.297], [4.324, 0.111, 5.641], [2.386, 6.914, 5.861], [5.187, 4.408, 6.313], [7.48, 7.823, 7.747], [10.273, 5.942, 15.968], [4.714, 9.126, 6.186], [2.556, 3.998, 7.169], [1.523, 8.459, 12.13], [8.939, 6.298, 10.706], [8.832, 10.393, 13.171], [4.459, 4.592, 16.412], [6.7, 4.818, 6.69], [1.29, 4.928, 7.581], [10.269, 7.174, 10.534], [8.864, 9.579, 9.197], [6.043, 5.682, 22.591], [0.793, 8.436, 20.83], [1.165, 1.349, 14.433], [0.785, 5.708, 20.639], [2.579, 4.374, 18.946], [9.298, 0.742, 11.888], [7.799, 8.239, 15.452], [4.297, 8.438, 20.819], [4.296, 0.463, 20.634], [6.043, 0.432, 22.586], [0.44, 9.739, 16.953], [2.541, 5.683, 22.585], [9.546, 9.556, 21.128], [7.791, 1.719, 22.224], [-0.028, 2.139, 16.116], [7.792, 6.968, 22.221], [9.07, 8.714, 17.036], [4.934, 2.156, 17.942], [3.639, 7.03, 17.821], [4.293, 1.721, 22.217], [4.292, 3.186, 20.828], [4.2, 0.447, 18.48], [2.101, 10.028, 14.832], [9.543, 8.121, 22.656], [6.158, 4.735, 18.695], [7.926, 0.892, 18.584], [6.041, 8.123, 22.643], [4.192, 5.304, 18.355], [4.293, 6.973, 22.212], [9.806, 1.773, 18.716], [6.041, 2.873, 22.652], [8.552, 8.878, 12.787], [0.789, 3.184, 20.828], [9.54, 5.679, 22.591], [7.799, 8.433, 20.83], [2.9, 8.901, 13.441], [9.538, 4.303, 21.121], [9.54, 2.871, 22.648], [8.097, 7.384, 18.13], [7.636, 2.489, 17.298], [8.666, 1.858, 15.422], [2.539, 4.304, 21.121], [9.286, 9.758, 18.92], [2.546, 8.122, 22.642], [5.836, 3.064, 16.471], [9.546, 0.43, 22.6], [8.266, 7.147, 13.653], [6.106, 10.284, 18.905], [2.54, 2.872, 22.648], [2.546, 9.555, 21.117], [7.798, 0.457, 20.643], [4.294, 5.708, 20.635], [2.384, 2.76, 15.122], [0.791, 1.719, 22.22], [2.547, 0.431, 22.585], [2.107, 1.66, 18.137], [4.24, 9.818, 16.799], [8.051, 0.095, 16.659], [6.176, 2.558, 13.266], [6.043, 4.304, 21.122], [7.789, 3.179, 20.828], [0.79, 6.97, 22.22], [9.569, 4.466, 19.092], [1.169, 5.092, 16.067], [7.79, 5.707, 20.639], [0.722, 0.325, 18.578], [2.852, 7.363, 14.696], [2.491, 9.672, 18.94], [0.788, 0.461, 20.639], [7.293, 3.296, 14.897], [6.049, 9.556, 21.117], [8.033, 5.498, 18.432], [9.914, 2.556, 13.624], [2.249, 7.002, 10.103], [9.093, 5.09, 16.69], [2.315, 8.407, 16.723], [0.731, 3.494, 17.845], [5.985, 9.843, 15.288], [2.556, 3.792, 12.525], [9.819, 0.127, 14.456], [5.409, 1.635, 15.141], [4.797, 9.405, 13.605], [6.386, 6.666, 13.239], [2.93, 4.736, 14.455]]}, "run_times": ["melt and quench of 2 cells with the learned potential PET-MAD, 64 runs (156 atoms): 2,173 to 4,870 s each on 4 vCPUs (AMD EPYC, Intel Xeon).", "r²SCAN relaxation, 128 runs (156 atoms): 116 to 802 s each on 16 vCPUs (AMD EPYC, Intel Xeon).", "HSE06 single point, 4 runs (156 atoms): 356 to 681 s each on 16 vCPUs (AMD EPYC, Intel Xeon)."]}